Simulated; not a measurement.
{"formula": "Lu2CAt2", "space_group": "P-3m1", "property": "lattice thermal conductivity", "of": {"temperature_K": 600}, "method": {"name": "the phonons' Boltzmann equation with three-phonon, four-phonon and isotope scattering, and wave-like tunnelling between branches, on forces from r²SCAN+rVV10", "program": "The DFT code, phono3py 4.13 and FourPhonon 1.3, with our own scripts for the force constants", "known_error": "In our test of r²SCAN+rVV10 near 300 K on 14 crystals of layers or chains, and none of molecules, it was typically a factor of 1.4 from the measured value, and mostly too high."}, "notes": ["The crystal is taken as perfectly ordered, and any mixing of its elements on one kind of site, as in a solid solution, would usually lower the conductivity, and greatly if their masses differ widely.", "The conductivity is a mean over directions, for the perfect lattice as it is at 0 K, whether or not that survives to this temperature.", "The force constants were fitted to the forces in 114 randomly displaced supercells, without the long-range forces of Born charges, for which the crystal's gap in r²SCAN+rVV10 is too narrow.", "Across weak bonds the value is the least sure: in three layered crystals, other random supercells moved it by 11 to 24%, and the ratio of the best direction to the worst by up to 37%.", "The strongest bonds set the cubic forces' share, which says little of a loosely held atom.", "The carriers' medians are weighted by the heat that each mode carries, and that of the free path needn't be the product of the other two. These medians follow whichever modes still carry the heat, so more scattering can raise them.", "The carriers' speed along a direction is only its part that way, and the figures that name no direction are of the mean.", "Branches are counted from the lowest at each wavevector.", "The phonons' mesh has 2,527 wavevectors, and a listed mode's share of the heat is that of all its equivalent wavevectors together. The modes nearest Γ also stand for the longer waves that the mesh misses, so their shares, and those of the lowest frequencies, depend on the mesh.", "Tunnelling between branches is in the conductivity, and is left out of the shares of the heat and of the medians.", "At is taken as one isotope, and the defects that radioactive decay leaves in a real crystal, which lower its conductivity, are left out.", "Wavevectors q are in the reciprocal axes of the conventional cell.", "The vibrations are calculated without spin–orbit coupling, which can shift them with such heavy atoms.", "The remaining notes are on the crystal's structure and ground state.", "Nearly all the compounds of At from which the hull is built are copies of like elements' compounds, so a missing competing phase is likelier than usual.", "Spin–orbit coupling, left out unless a result names it, is strong in At. In our r²SCAN tests it raised four astatides' formation energies by 0.2 eV per At atom, lowered KAtF₄'s by as much, and narrowed the astatides' gaps by up to 0.9 eV.", "With spin–orbit coupling a gap in r²SCAN+rVV10 is usually too narrow, so it needn't be nearer the real one than the gap without."], "caution": "Some of these results are doubtful; see the notes after them.", "structure": {"cell": {"a": 3.813, "c": 10.541}, "sites": [["Lu", "2d", "1/3", "2/3", 0.1176], ["C", "1a", 0, 0, 0], ["At", "2d", "1/3", "2/3", 0.6722]], "relaxed_in": "r²SCAN+rVV10", "starting_structure": "a guess, made by putting other elements into another crystal's structure, with its cell estimated from like compounds, by learned potentials and a fit to DFT's volumes"}, "values": {"conductivity_W_per_m_K": 1.6, "conductivity_by_axis_W_per_m_K": {"a": 2.2, "b": 2.2, "c": 0.42}, "isotopically_pure_conductivity_W_per_m_K": 1.6, "conductivity_in_100_nm_grains_W_per_m_K": 1.3, "conductivity_by_axis_within_one_100_nm_grain_W_per_m_K": {"a": 1.9, "b": 1.9, "c": 0.25}, "frequency_below_which_heat_is_carried_in_100_nm_grains_cm-1": {"50%": 50, "90%": 111}, "percent_of_heat_by_the_lowest_three_branches_in_100_nm_grains": 59, "lattice_thermal_diffusivity_mm2_per_s": 1.1, "isochoric_heat_capacity_MJ_per_m3_K": 1.53, "heat_carriers": {"median_free_path_nm": 9.7, "median_speed_km_per_s": 1.8, "median_lifetime_ps": 5.5, "percent_of_heat_capacity_that_carries_half_the_heat": 2.1}, "heat_carriers_along_the_best_direction": {"median_speed_km_per_s": 1.5, "median_lifetime_ps": 5.0, "percent_of_heat_capacity_that_carries_half_the_heat": 1.8}, "heat_carriers_along_the_worst_direction": {"median_speed_km_per_s": 1.5, "median_lifetime_ps": 44, "percent_of_heat_capacity_that_carries_half_the_heat": 0.05}, "frequency_below_which_heat_is_carried_cm-1": {"50%": 38, "90%": 103}, "percent_of_heat_by_frequency_cm-1": {"0 to 50": 59, "50 to 100": 30, "100 to 150": 5, "150 to 200": 1, "200 to 250": 0, "250 to 300": 0, "300 to 350": 2, "over 350": 3}, "percent_of_heat_by_branch": {"1": 25, "2": 19, "3": 22, "4": 6, "5": 5, "6": 4, "7 to 15": 20}, "modes_that_carry_the_most_heat": [{"branch": 3, "at": "q = (1/19, 0, 0)", "equivalent_wavevectors": 6, "frequency_cm-1": 19, "speed_km_per_s": 3.6, "lifetime_ps": 24, "percent_of_heat": 2.9}, {"branch": 3, "at": "q = (1/19, 0, 1/7)", "equivalent_wavevectors": 6, "frequency_cm-1": 20, "speed_km_per_s": 3.5, "lifetime_ps": 24, "percent_of_heat": 2.3}, {"branch": 1, "at": "q = (1/19, 0, 0)", "equivalent_wavevectors": 6, "frequency_cm-1": 6, "speed_km_per_s": 1.5, "lifetime_ps": 100, "percent_of_heat": 2.1}, {"branch": 3, "at": "q = (0, 1/19, 1/7)", "equivalent_wavevectors": 6, "frequency_cm-1": 20, "speed_km_per_s": 3.5, "lifetime_ps": 23, "percent_of_heat": 2.1}, {"branch": 2, "at": "q = (1/19, 0, 0)", "equivalent_wavevectors": 6, "frequency_cm-1": 11, "speed_km_per_s": 2.1, "lifetime_ps": 41, "percent_of_heat": 1.8}, {"branch": 3, "at": "q = (0, 0, 1/7)", "equivalent_wavevectors": 2, "frequency_cm-1": 10, "speed_km_per_s": 2.2, "lifetime_ps": 120, "percent_of_heat": 1.6}, {"branch": 1, "at": "q = (0, 1/19, 1/7)", "equivalent_wavevectors": 6, "frequency_cm-1": 11, "speed_km_per_s": 1.8, "lifetime_ps": 58, "percent_of_heat": 1.6}, {"branch": 2, "at": "q = (0, 1/19, 1/7)", "equivalent_wavevectors": 6, "frequency_cm-1": 12, "speed_km_per_s": 2.0, "lifetime_ps": 41, "percent_of_heat": 1.3}], "heat_capacity_weighted_anharmonic_linewidth_percent_of_frequency": 6.1, "cubic_forces_at_classical_thermal_displacements_percent_of_harmonic": 23, "four_phonon_percent_of_heat_carrying_phonons_scattering": 10, "tunnelling_percent_of_conductivity": 7}, "ground_state": {"method": "r²SCAN+rVV10", "program": "dft", "energy_above_hull_meV_per_atom": 0, "magnetic_order": "none"}, "notes_on_the_results": {"notes": ["The conductivity would be 13% higher without four-phonon scattering, and 4% lower in the relaxation-time approximation.", "Our own correction for the longest sound waves, which phono3py's mesh samples poorly, gives 8% of the conductivity.", "The grains' walls are taken to scatter every phonon. The conductivity in grains includes 0.12 W/(m K) of tunnelling, which was calculated again with the walls' scattering added to the modes' widths. The values by axis within one grain include tunnelling.", "Tunnelling isn't calculated again for the mean values without four-phonon scattering and with one isotope of each element, but is held at 0.12 W/(m K).", "By the fitted force constants, the lowest optical mode at Γ is 45 cm⁻¹, moving the atoms mostly perpendicular to c, with 95% of its kinetic energy on At; and the lowest mode of the waves that double the cell, at A, is 10 cm⁻¹, moving the atoms mostly perpendicular to c, with 52% of its kinetic energy on At and 47% on Lu. Under 40 cm⁻¹ the fit can be off by tens of cm⁻¹, and can hide a weak instability. A mode can be low because its atoms are heavy, so these shares needn't show which atom is held most loosely.", "At 600 K its phonons are strongly damped. Heat then also shifts their frequencies, which is left out, and can change the value by a third or more.", "A separate calculation of its harmonic spectrum, by frozen waves, found no imaginary mode at its own wavevectors.", "The remaining notes are on the crystal's structure and ground state.", "In r²SCAN+rVV10, a gap as narrow as this crystal's is often half the real one, or less.", "Spin–orbit coupling takes the ground state's density of states at the Fermi level from 0.00 to 0.15 per eV per atom."]}, "run_times": {"this_property": ["Drawing of randomly displaced supercells: 1 s on 4 vCPUs (AMD EPYC).", "r²SCAN+rVV10 single point, 118 runs: from 78 s (20 atoms, 48 k-points) to 9.1 min (30 atoms, 72 k-points) on 16 vCPUs, summing to 6.4 h.", "phono3py and FourPhonon, phonon Boltzmann transport with three-phonon scattering and randomly sampled four-phonon processes, after a fit of force constants to given forces (5 atoms, 2,527 three-phonon q-points): 2.6 min on 16 vCPUs (AMD EPYC).", "Together these used 103 vCPU-hours."]}}